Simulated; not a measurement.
{"formula": "Bi3TaO7", "space_group": "P-1", "property": "Seebeck coefficient against doping and temperature", "of": {"carriers": "electrons"}, "method": {"name": "Boltzmann equation at a constant relaxation time, on r²SCAN's bands with spin–orbit coupling", "program": "The DFT code and BoltzTraP2 26.3.1", "known_error": "In our only tests with gaps over 1 eV in r²SCAN, on three oxides and TiCoSb, whose gaps reach 2.2 eV, it fell short of all 14 measured coefficients, typically by a third."}, "notes": ["BoltzTraP2 interpolated the bands from 357 k-points that symmetry leaves distinct, and misses further points near the edges by about 1 meV.", "Each mass is that of one parabolic band with as many electrons and the same conductivity or Seebeck coefficient.", "The values without an axis are for grains of all orientations side by side. In so low a symmetry the axes are the conductivity's principal ones, which are found anew at each doping and temperature.", "While one sign of carrier conducts, the coefficient depends on how the relaxation time changes with energy, and not on its length. The second set of values has scattering in proportion to the density of states, which in doped crystals missed measurements by more, nearly always falling short, and sometimes had the wrong sign.", "The highest power factor is sought among the dopings of 10¹⁷ to 10²¹ per cm³ that give the coefficient the carriers' own sign, and leave the Fermi level within 0.5 eV of the gap.", "Doping only moves the Fermi level in the static crystal's bands, which is crude at 10²¹ per cm³. Phonon drag and polarons are left out, and whether the crystal can be so doped or so heated isn't calculated.", "The remaining notes are on the crystal's structure and ground state.", "With spin–orbit coupling a gap in r²SCAN is usually too narrow, so it needn't be nearer the real one than the gap without."], "caution": "The crystal's structure or ground state is in some doubt; see the notes after the results.", "values": {"net_doping_per_cm3": [1e+18, 1e+19, 1e+20, 1e+21], "seebeck_coefficient_microvolt_per_K": {"300 K": [-692, -494, -297, -106], "600 K": [-738, -539, -340, -137], "900 K": [-756, -557, -358, -154]}, "seebeck_coefficient_with_scattering_by_density_of_states_microvolt_per_K": {"300 K": [-644, -446, -252, -85], "600 K": [-726, -528, -330, -141], "900 K": [-763, -564, -366, -170]}, "seebeck_coefficient_by_axis_microvolt_per_K": {"best conducting": {"300 K": [-691, -492, -296, -106], "600 K": [-737, -538, -340, -136], "900 K": [-753, -555, -356, -150]}, "second": {"300 K": [-704, -505, -307, -107], "600 K": [-739, -541, -342, -135], "900 K": [-757, -558, -359, -154]}, "third": {"300 K": [-672, -474, -278, -102], "600 K": [-739, -540, -342, -146], "900 K": [-766, -568, -369, -169]}}, "conductivity_over_relaxation_time_1e18_per_ohm_m_s": {"300 K": [0.012, 0.12, 1.2, 9.9], "600 K": [0.0085, 0.085, 0.84, 7.2], "900 K": [0.0065, 0.065, 0.64, 5.6]}, "conductivity_over_relaxation_time_by_axis_1e18_per_ohm_m_s": {"best conducting": {"300 K": [0.02, 0.2, 2.0, 17], "600 K": [0.014, 0.14, 1.4, 12], "900 K": [0.011, 0.11, 1.1, 9.4]}, "second": {"300 K": [0.011, 0.11, 1.0, 9.4], "600 K": [0.008, 0.079, 0.78, 6.8], "900 K": [0.0061, 0.061, 0.6, 5.2]}, "third": {"300 K": [0.0046, 0.045, 0.44, 3.2], "600 K": [0.0031, 0.03, 0.3, 2.6], "900 K": [0.0024, 0.024, 0.24, 2.1]}}, "fermi_level_above_the_conduction_band_bottom_eV": {"300 K": [-0.15, -0.09, -0.03, 0.05], "600 K": [-0.35, -0.23, -0.11, 0.03], "900 K": [-0.57, -0.39, -0.21, -0.01]}, "conductivity_mass_in_electron_masses": {"300 K": [2.4, 2.4, 2.4, 2.9], "600 K": [3.3, 3.3, 3.4, 3.9], "900 K": [4.3, 4.3, 4.4, 5.0]}, "seebeck_mass_in_electron_masses": {"300 K": [4.7, 4.7, 4.6, 3.9], "600 K": [3.3, 3.3, 3.3, 2.7], "900 K": [2.5, 2.5, 2.5, 2.1]}, "highest_power_factor_over_relaxation_time_1e10_W_per_m_K2_s": {"300 K": 14, "600 K": 16, "900 K": 14}, "doping_at_that_power_factor_per_cm3": {"300 K": 4e+20, "600 K": 5e+20, "900 K": 6e+20}, "seebeck_coefficient_at_that_power_factor_microvolt_per_K": {"300 K": -178, "600 K": -196, "900 K": -199}, "gap_of_these_bands_eV": 2.64}, "structure": {"cell": {"a": 6.668, "b": 6.979, "c": 7.626, "alpha": 73.2, "beta": 88.99, "gamma": 75.71}, "sites": [["Bi", "2i", 0.2596, 0.4903, 0.3798], ["Bi", "2i", 0.267, 0.5361, 0.8718], ["Bi", "2i", 0.4866, 0.0135, 0.7562], ["Ta", "1a", 0, 0, 0], ["Ta", "1b", 0, 0, 0.5], ["O", "2i", 0.0894, 0.9333, 0.7672], ["O", "2i", 0.1055, 0.6987, 0.1249], ["O", "2i", 0.1008, 0.6979, 0.5294], ["O", "2i", 0.2748, 0.0418, 0.4347], ["O", "2i", 0.2743, 0.0522, 0.0319], ["O", "2i", 0.4734, 0.3346, 0.1298], ["O", "2i", 0.4743, 0.3807, 0.689]], "relaxed_in": "r²SCAN", "starting_structure": "a guess, made by putting other elements into another crystal's structure, and relaxing or resizing it with learned potentials"}, "ground_state": {"method": "r²SCAN", "program": "dft", "energy_above_hull_meV_per_atom": 0, "magnetic_order": "none"}, "notes_on_the_results": {"notes": ["The bands have a gap of 2.64 eV, against a gap of 3.01 eV without spin–orbit coupling.", "Within 0.3 eV of their bottom, the conduction bands have minima at a point near k = (0.27, 0.28, 0.56) (2 valleys), at the zone-boundary point k = (0, 0.5, 0) (one valley, 0.01 eV higher) and at the zone-boundary point k = (0.5, 0, 0) (one valley, 0.03 eV higher). Here k is in the reciprocal axes of the conventional cell. Valleys with a barrier of under 15 meV between them count as one.", "The remaining notes are on the crystal's structure and ground state.", "Learned potentials relaxed some other structures of this formula and put them higher, and DFT didn't calculate them, so one may still be lower.", "Without spin–orbit coupling, a wide gap in r²SCAN of an oxide of Bi is typically within about 10% of the measured edge of absorption."]}, "run_times": {"this_property": ["r²SCAN+SOC single point with band energies, 4 runs (22 atoms, 36 k-points): from 42 s (bands at 32 k-points) to 87 s (bands at 152 k-points) on 16 vCPUs (AMD EPYC), summing to 4.5 min.", "BoltzTraP2, band interpolation and Boltzmann transport (22 atoms, 13 bands, 357 irreducible k-points): 7 s on 4 vCPUs (AMD EPYC).", "BoltzTraP2, band interpolation and search for valleys (22 atoms, 13 bands, 357 irreducible k-points): 4 s on 4 vCPUs (AMD EPYC).", "Together these used 72 vCPU-minutes."]}}